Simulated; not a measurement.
{"formula": "ZrNi4Ru", "space_group": "F-43m", "property": "Mössbauer parameters", "of": {"nucleus": "99Ru"}, "method": {"name": "r²SCAN", "program": "dft", "known_error": "In our tests its isomer shifts missed 11 measured ones by 0.06 mm/s on average, of a range of 1.9."}, "notes": ["The parameters are for atoms at rest. Velocities are for the γ ray of 89.4 keV.", "The hyperfine field rests on the calculated magnetic order, leaves out its orbital and dipolar parts, which can be as large, and isn't given as a value. In our tests on two oxides, with parallel spins, it was 0.9 and 2.9 times the measured one.", "The isomer shift is against Ru metal, from the density at the nucleus by a straight line that is fitted to the measured shifts of 11 sites. Four of those are complex ions, which we calculated in salts of our own choice.", "The remaining notes are on the crystal's structure and ground state.", "r²SCAN can give a metal moments that are too large, or that the real one lacks, and can choose the wrong order."], "caution": "The crystal's structure or ground state is in some doubt; see the notes after the results.", "values": {"sites": {"Ru": {"isomer_shift_mm_per_s": -0.19, "quadrupole_coupling_mm_per_s": 0, "contact_hyperfine_field_T": null}}}, "structure": {"cell": {"a": 6.721}, "sites": [["Zr", "4a", 0, 0, 0], ["Ni", "16e", 0.6238, 0.6238, 0.6238], ["Ru", "4c", 0.25, 0.25, 0.25]], "relaxed_in": "r²SCAN", "starting_structure": "a calculated one from the Alexandria database"}, "ground_state": {"method": "r²SCAN", "program": "dft", "energy_above_hull_meV_per_atom": 57, "magnetic_order": "ferromagnetic"}, "notes_on_the_results": {"notes": ["At Ru the calculation gives a contact hyperfine field of −11.9 T, counted as positive along the crystal's net spin moment.", "By Löwdin's projections, Ru's d orbitals hold 7.42 electrons. These counts move charge from anions to cations, so they compare only between sites with like neighbours, and to about 0.03 electron.", "The remaining notes are on the crystal's structure and ground state.", "The ground state leaves out spin–orbit coupling, which is strong on Ru, and can change or remove the moments, and with them the order and any gap."]}, "run_times": {"this_property": ["r²SCAN single point with electric field gradients, 2 runs (6 atoms, spin-polarised): 1.7 min (14×14×14 k-mesh) and 2.6 min (17×17×17 k-mesh) on 4 vCPUs (Intel Xeon).", "r²SCAN single point (6 atoms, 11×11×11 k-mesh, spin-polarised): 44 s on 4 vCPUs (Intel Xeon).", "Together these used 20 vCPU-minutes."]}}